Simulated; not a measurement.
{"formula": "Hf4SnSb7", "space_group": "Pm", "property": "Bader charges", "method": {"name": "r²SCAN, with Bader's analysis of the density", "program": "our DFT code", "known_error": "In our tests on over 100 crystals, our DFT code's and VASP's mean charges of an element differed by 0.01 e in the median, and by about 0.3 e at most, in perchlorates, where our DFT code's match a calculation with all the electrons."}, "notes": ["Sites are numbered by element in the order of the structure's list, and are given only where an element's atoms differ by 0.05 e or more.", "A Bader charge is not an oxidation state: in a salt it's usually smaller, and in an alloy it also counts how the atoms share the space.", "Our own script averages the atoms' charges, and gives any maximum of the density on a bond between two like atoms of a non-metal or metalloid to those atoms.", "Electrons between the atoms, as in an electride, count as an atom's unless the density has a maximum there.", "The values leave out spin–orbit coupling.", "The remaining notes are on the crystal's structure and ground state.", "r²SCAN puts grey tin, the reference for Sn, about 0.1 eV per atom too far below white tin, the metal (against the real difference in Mehl et al., arXiv:2010.07168). So a metal's formation energy can be about 0.1 eV too high for each Sn atom, as our fit to measured intermetallics also finds, with a wide scatter. That changes its energy above the hull only where elemental Sn is a competing phase."], "values": {"mean_charges_e": {"Hf": 1.48, "Sn": -0.35, "Sb": -0.8}, "charges_of_unlike_sites_e": {"Sb1": -0.93, "Sb2": -0.56, "Sb3": -0.92, "Sb4": -0.57, "Sb5": -0.95, "Sb6": -0.74, "Sb7": -0.91}, "mean_basin_volumes_Å3": {"Hf": 15.7, "Sn": 24.0, "Sb": 28.3}}, "structure": {"cell": {"a": 7.392, "b": 3.999, "c": 9.647, "beta": 89.98}, "sites": [["Hf", "1a", 0, 0, 0], ["Hf", "1a", 0.5006, 0, 0.8186], ["Hf", "1b", 0.0243, 0.5, 0.4951], ["Hf", "1b", 0.5224, 0.5, 0.3225], ["Sn", "1a", 0.8968, 0, 0.7064], ["Sb", "1a", 0.3303, 0, 0.5104], ["Sb", "1a", 0.3949, 0, 0.1134], ["Sb", "1a", 0.8297, 0, 0.3076], ["Sb", "1b", 0.1315, 0.5, 0.2049], ["Sb", "1b", 0.1876, 0.5, 0.8076], ["Sb", "1b", 0.6391, 0.5, 0.6153], ["Sb", "1b", 0.6931, 0.5, 0.0085]], "relaxed_in": "r²SCAN", "starting_structure": "a guess, made by putting other elements into another crystal's structure, and relaxing or resizing it with learned potentials"}, "ground_state": {"method": "r²SCAN", "program": "our DFT code", "energy_above_hull_meV_per_atom": 12, "magnetic_order": "none"}, "run_times": {"this_property": ["Our DFT code, r²SCAN single point with Bader charges (12 atoms, 320 k-points): 39 s on 16 vCPUs (AMD EPYC)."]}}